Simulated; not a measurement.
{"formula": "BaIn", "space_group": "Cmmm", "property": "Bader charges", "method": {"name": "r²SCAN, with Bader's analysis of the density", "program": "our DFT code", "known_error": "In our tests on over 100 crystals, our DFT code's and VASP's mean charges of an element differed by 0.01 e in the median, and by about 0.3 e at most, in perchlorates, where our DFT code's match a calculation with all the electrons."}, "notes": ["A Bader charge is not an oxidation state: in a salt it's usually smaller, and in an alloy it also counts how the atoms share the space.", "Our own script averages the atoms' charges, and gives any maximum of the density on a bond between two like atoms of a non-metal or metalloid to those atoms.", "Electrons between the atoms, as in an electride, count as an atom's unless the density has a maximum there."], "values": {"mean_charges_e": {"Ba": 1.1, "In": -1.1}, "mean_basin_volumes_Å3": {"Ba": 31.3, "In": 44.2}}, "structure": {"cell": {"a": 8.129, "b": 9.063, "c": 4.101}, "sites": [["Ba", "4i", 0, 0.2121, 0], ["In", "4h", 0.3095, 0, 0.5]], "relaxed_in": "r²SCAN", "starting_structure": "a calculated one from the Alexandria database"}, "ground_state": {"method": "r²SCAN", "program": "our DFT code", "energy_above_hull_meV_per_atom": 28, "magnetic_order": "none"}, "notes_on_the_results": {"notes": ["The remaining notes are on the crystal's structure and ground state.", "The crystal lies 28 meV per atom above another structure of this formula, one from the Materials Project in space group Cmcm."]}, "run_times": {"this_property": ["Our DFT code, r²SCAN single point with Bader charges (4 atoms, 1,408 k-points): 25 s on 4 vCPUs (AMD EPYC)."]}}